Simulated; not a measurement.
{"formula": "Pd3Au2Sn2", "space_group": "C2/m", "property": "Mössbauer parameters", "of": {"nucleus": "119Sn"}, "method": {"name": "r²SCAN", "program": "dft", "known_error": "In our tests its isomer shifts missed 27 measured ones by 0.12 mm/s on average, and its splittings were typically a quarter off, and too large for tin(II)."}, "notes": ["The parameters are for atoms at rest. Velocities are for the γ ray of 23.87 keV. The splitting has the sign of eQVzz, for the excited level's tabulated quadrupole moment Q of −132 mb (Stone, IAEA, INDC(NDS)-0833, 2021).", "The isomer shift is against CaSnO₃ or SnO₂, from the density at the nucleus by a straight line that is fitted to the measured shifts of 27 sites. How well it ranks similar crystals hasn't been tested.", "Spin–orbit coupling is left out, which can move the gradients at and beside Au and Sn. In our tests it moved some heavy elements' by next to nothing, and Bi's in Bi₂Se₃ by over half."], "values": {"sites": {"Sn": {"isomer_shift_mm_per_s": 1.81, "quadrupole_splitting_mm_per_s": -0.69, "Vzz_1e21_V_per_m2": 8.33, "asymmetry": 0.1, "Vzz_axis": "along c"}}}, "structure": {"cell": {"a": 8.898, "b": 4.14, "c": 6.762, "beta": 100.1}, "sites": [["Pd", "2a", 0, 0, 0], ["Pd", "4i", 0.279, 0, 0.8427], ["Au", "4i", 0.1378, 0, 0.4172], ["Sn", "4i", 0.4188, 0, 0.2395]], "relaxed_in": "r²SCAN", "starting_structure": "a calculated one from the Alexandria database"}, "ground_state": {"method": "r²SCAN", "program": "dft", "energy_above_hull_meV_per_atom": 67, "magnetic_order": "none"}, "notes_on_the_results": {"notes": ["By Löwdin's projections, Sn's valence shell holds 1.48 s and 2.73 p electrons, of which the p orbital along the axis of Vzz holds 0.85 electrons, and the two across it 0.94 each on average. These counts move charge from anions to cations, so they compare only between sites with like neighbours, and to about 0.03 electron. In our tests an imbalance of under 0.2 electron followed the gradient poorly. In a few test crystals an s electron was worth about +3.6 mm/s of shift, and a p electron −0.4."]}, "run_times": {"this_property": ["r²SCAN single point with electric field gradients, 2 runs (7 atoms): 21 s (1,600 k-points) and 39 s (3,240 k-points) on 16 vCPUs (AMD EPYC).", "r²SCAN single point (7 atoms, 768 k-points): 15 s on 16 vCPUs (AMD EPYC).", "Together these used 20 vCPU-minutes."]}}